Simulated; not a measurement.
{"what": "The passage of one Al atom through monolayer 1H-WSe₂ with O in place of one Se of the upper face.", "series": ["Metals through monolayer 1H-WSe₂ with O in place of one Se of the upper face (the metal changes)", "Al through openings in monolayer 1H-WSe₂ (the opening changes)", "Al through sheets with O in place of one chalcogen of the upper face (the sheet changes)"], "method": "Plane-wave PAW DFT in our DFT code, with a smooth cutoff about 540 eV, Gaussian smearing of 0.01 eV, a dipole correction and a search for lower electronic states at each minimum and top. Structures, and every value that names no other method, are from r²SCAN+rVV10 on Γ alone, at its own lattice constant. The values of HSE06+rVV10, rev-vdW-DF2, RPBE are single points at those structures, and not their own minima or saddles. HSE06's rVV10 has our DFT code's own fitted damping. RPBE has no dispersion. Each value under energies includes the change that r²SCAN+rVV10 gave on a Γ-centred 3×3 k-mesh. The periodic cell is neutral, with one guest, and the sheet free-standing, with no substrate, metal film or field. Energies are static, with no zero-point or thermal terms, and with collinear spin and no spin–orbit coupling.", "search": "The learned potential PET-MAD-S 1.6 proposed the structures: it dropped the atom on up to ten spots of each face (or of one, where they're alike) and put it at 16 random places in the sheet, all within 2.5 Å of the defect's middle, and relaxed 14 ways through, of which 3 had their minima relaxed in DFT. The minima and tops given here were then relaxed in r²SCAN+rVV10, with every atom free and the cell fixed, the tops by a climbing elastic band. The atom was also dropped into the widest channel in r²SCAN+rVV10 itself. The path is the lowest over all those hops, which may be joined through copies by symmetry. Hops that looked far lower than the highest weren't climbed. No path was tried on which the atom stays behind in place of one of the sheet's, so a lower route may exist.", "lab_check": "The barriers are unchecked, as we found no measured one for a metal's passage through a known opening. Against related measurements, mostly on supported sheets or bulk crystals, r²SCAN+rVV10 missed two of our marks. Taking a top under the free atom's energy plus 0.3 eV as passable, it gave 4 of 5 reported outcomes (3 of them inferred with DFT's help), but not the only one that was blocked, Au at bilayer silica. For K on graphene it gave a binding 46% (0.46 eV) stronger, and a height just over 7% lower, than those on graphite, against marks of 25% and 7%. It met our marks on 6 bond lengths in graphene's holes (1.2% off on average; 4 are EXAFS fits of N-doped carbon powders) and on adatoms' sites and magnetism (5 of 6 right, but not Co's site).", "known_errors": "The search can miss a lower path or minimum. A second one, with other random starts and twice the effort, moved 5 of 58 random cases' barriers by over 0.1 eV: one down by 0.4 eV (53%), and four up by 8 to 14%. Another learned potential led DFT to a barrier over 0.1 eV lower in 2 of 27 (by 4 to 5%), and to such a deeper minimum in 1 of 28 (by 7% of its binding). Cells about twice as large moved 10 barriers by 0.05 eV on average (1.5% of their mean, but 45% of the smallest), and their binding energies by up to 7%, though the cases that depend most on the k-mesh weren't among them. In 4 cases VASP, on the same structures, differed by up to 0.02 eV in the barrier (at most 8%) and up to 0.13 eV in the binding energy (29% of that one).", "definitions": "A minimum counts if the guest has pulled none of the sheet's atoms from its place and lies within 3.3 Å of the defect's axis, or else only where no other was found. A landing is the lowest such one that an atom dropped from that side relaxed into, which can lie within the sheet, or at which the proposed paths stopped at over 2.2 Å from the middle on that side, if the way from there has the same top. A barrier is the path's top over that landing, so it leaves out the energy to get away again afterwards. The binding energy is the free atom's and the empty sheet's, less that of the deepest minimum that counts, which needn't lie on the path. A height is over the sheet's middle plane, as that lies about the atom. The solid metal is fcc Al.", "empty_sheet": {"cell": "W27Se53O1", "unstrained_lattice_constant_A": 3.299, "faces_are_alike": false, "widest_straight_channel_radius_to_the_nuclei_A": 1.84, "cell_moment_muB": {"r²SCAN+rVV10": 0.0, "HSE06+rVV10": 0.0, "rev-vdW-DF2": 0.0, "RPBE": 0.0}, "highest_filled_and_lowest_empty_level_from_the_upper_vacuum_eV": {"r²SCAN+rVV10": [-5.39, -3.72], "HSE06+rVV10": [-5.61, -3.57]}, "about": "This is the lowest form that was found from starts near the plain cut. One whose atoms have hopped to other sites could be lower.", "largest_move_as_the_opening_relaxed_A": 0.24}, "free_atom_moment_muB": {"r²SCAN+rVV10": 1.0, "HSE06+rVV10": 1.0, "rev-vdW-DF2": 1.0, "RPBE": 1.0}, "energies": {"barrier_from_above_eV": {"r²SCAN+rVV10": 3.08, "HSE06+rVV10": 3.05, "rev-vdW-DF2": 3.34, "RPBE": 3.16}, "barrier_from_below_eV": {"r²SCAN+rVV10": 2.23, "HSE06+rVV10": 2.17, "rev-vdW-DF2": 2.53, "RPBE": 2.55}, "binding_energy_eV": {"r²SCAN+rVV10": 1.8, "HSE06+rVV10": 1.9, "rev-vdW-DF2": 1.69, "RPBE": 1.0}, "top_over_the_free_atom_eV": {"r²SCAN+rVV10": 1.29, "HSE06+rVV10": 1.15, "rev-vdW-DF2": 1.65, "RPBE": 2.16}, "deepest_minimum_over_the_solid_metal_eV": {"r²SCAN+rVV10": 1.94}, "top_over_the_solid_metal_eV": {"r²SCAN+rVV10": 5.02}, "deepest_minimum_over_an_adatom_on_the_perfect_sheet_eV": {"r²SCAN+rVV10": -0.84, "HSE06+rVV10": -0.87, "rev-vdW-DF2": -0.8, "RPBE": -0.62}, "top_over_an_adatom_on_the_perfect_sheet_eV": {"r²SCAN+rVV10": 2.24, "HSE06+rVV10": 2.18, "rev-vdW-DF2": 2.54, "RPBE": 2.54}}, "agreement": {"barrier_from_above": "The 4 functionals span 0.29 eV (9% of r²SCAN+rVV10's value), and agree on the sign.", "binding_energy": "The 4 functionals span 0.90 eV (50% of r²SCAN+rVV10's value), and agree on the sign.", "top_over_the_free_atom": "The 4 functionals span 1.01 eV (78% of r²SCAN+rVV10's value), and agree on the sign."}, "rates": {"about": "log₁₀ of the passages a second of an atom at the upper landing, by Arrhenius's law with an assumed, and not calculated, attempt frequency of 10¹³ per second. It leaves out getting away on the far side, and the atom's leaving by easier ways.", "at_100_C": {"r²SCAN+rVV10": -28.6, "HSE06+rVV10": -28.2, "rev-vdW-DF2": -32.1, "RPBE": -29.7, "spread_in_decades": 3.9}, "at_400_C": {"r²SCAN+rVV10": -10.1, "HSE06+rVV10": -9.8, "rev-vdW-DF2": -12.0, "RPBE": -10.7, "spread_in_decades": 2.2}}, "landing_from_above": {"height_A": 2.87, "nearest_neighbours_A": {"O": [1.85]}, "guest_hirshfeld_moment_muB": 0.0, "guest_bader_charge_e": 0.99, "largest_move_of_a_sheet_atom_A": 0.07, "cell_moment_muB": {"r²SCAN+rVV10": 1.0, "HSE06+rVV10": 1.0, "rev-vdW-DF2": 1.0, "RPBE": 1.0}, "about_the_moments": "On the finer k-mesh r²SCAN+rVV10 gives the cell 0.56 μB, so these moments, and the splitting of any levels, come partly from the coarser one.", "highest_filled_and_lowest_empty_level_from_the_upper_vacuum_eV": {"r²SCAN+rVV10": [-3.76, -3.67], "HSE06+rVV10": [-3.82, -3.53]}}, "landing_from_below": {"height_A": -3.49, "nearest_neighbours_A": {"Se": [2.68, 2.68, 2.71]}, "guest_hirshfeld_moment_muB": 0.0, "guest_bader_charge_e": 0.89, "largest_move_of_a_sheet_atom_A": 0.1, "cell_moment_muB": {"r²SCAN+rVV10": 1.0, "HSE06+rVV10": 1.0, "rev-vdW-DF2": 1.0, "RPBE": 1.0}, "about_the_moments": "On the finer k-mesh r²SCAN+rVV10 gives the cell 0.56 μB, so these moments, and the splitting of any levels, come partly from the coarser one.", "highest_filled_and_lowest_empty_level_from_the_upper_vacuum_eV": {"r²SCAN+rVV10": [-3.86, -3.74], "HSE06+rVV10": [-3.95, -3.61]}}, "top_of_the_path": {"height_A": -0.77, "nearest_neighbours_A": {"Se": [2.23, 2.42, 2.48], "W": [2.45, 2.6, 2.9]}, "guest_hirshfeld_moment_muB": 0.08, "guest_bader_charge_e": 2.11, "sheet_bonds_opened": ["Se–W from 2.55 to 3.26 Å", "Se–W from 2.53 to 4.42 Å"], "sheet_bonds_made": ["Se–W from 4.05 to 2.77 Å", "Se–W from 4.08 to 2.75 Å"], "largest_move_of_a_sheet_atom_A": 1.33, "cell_moment_muB": {"r²SCAN+rVV10": 1.0, "HSE06+rVV10": 1.0, "rev-vdW-DF2": 1.0, "RPBE": 1.0}, "highest_filled_and_lowest_empty_level_from_the_upper_vacuum_eV": {"r²SCAN+rVV10": [-4.77, -4.34], "HSE06+rVV10": [-5.01, -4.24]}, "energy_of_bending_the_sheet_alone_eV": 5.55}, "path": {"about": "From above to below, in r²SCAN+rVV10, without the finer mesh. Energies count from the landing from above, and the images' include the smearing's entropy.", "steps": [{"minimum_eV": 0.0, "height_A": 2.87, "nearest_neighbours_A": {"O": [1.85]}}, {"hop": "climbed", "top_eV": 2.39, "images_height_A": [2.87, 2.85, 2.51, 1.86, 1.52, 1.23, 1.14], "images_eV": [0.0, 0.0, 0.4, 1.1, 1.91, 2.39, 2.34], "images_cell_moment_muB": [1.0, 1.0, 1.0, 1.0, 1.0, 1.0, 1.0]}, {"minimum_eV": 2.34, "height_A": 1.14, "nearest_neighbours_A": {"O": [1.77], "Se": [2.26], "W": [2.5, 2.7, 2.87]}}, {"hop": "climbed", "top_eV": 3.0, "images_height_A": [1.14, 0.84, 0.39, 0.05, 0.0, -0.01], "images_eV": [2.34, 2.81, 3.0, 2.85, 2.79, 2.44], "images_cell_moment_muB": [1.0, 1.0, 1.0, 1.0, 1.0, 1.0]}, {"minimum_eV": 2.44, "height_A": -0.01, "nearest_neighbours_A": {"Se": [2.33, 2.34], "W": [2.43, 2.61, 2.91]}}, {"hop": "climbed", "top_eV": 3.16, "images_height_A": [-0.01, -0.01, -0.34, -0.77, -1.05, -1.05], "images_eV": [2.44, 2.87, 2.94, 3.16, 2.5, 2.33], "images_cell_moment_muB": [1.0, 1.0, 1.0, 1.0, 1.0, 1.0]}, {"minimum_eV": 2.33, "height_A": -1.05, "nearest_neighbours_A": {"Se": [2.26, 2.3], "W": [2.5, 2.78, 2.84]}}, {"hop": "climbed", "top_eV": 2.49, "images_height_A": [-1.05, -1.46, -1.78, -2.07, -2.58, -3.15, -3.49], "images_eV": [2.33, 2.39, 2.28, 2.49, 2.26, 1.39, 0.85], "images_cell_moment_muB": [1.0, 1.0, 1.0, 1.0, 1.0, 1.0, 1.0], "its_dips_relaxed": [{"minimum_eV": 2.28, "height_A": -1.75, "nearest_neighbours_A": {"Se": [2.25, 2.27, 2.52], "W": [2.44]}}]}, {"minimum_eV": 0.85, "height_A": -3.49, "nearest_neighbours_A": {"Se": [2.68, 2.68, 2.71]}}], "crosses_this_far_from_the_axis_A": 2.4, "higher_paths_tops_eV": [3.19]}, "structures": {"about": "Cartesian positions in Å, from r²SCAN+rVV10, of the guest and of 24 of the sheet's atoms about its way.", "cell": [[14.846, 8.572, 0.0], [-14.846, 8.572, 0.0], [0.0, 0.0, 17.0]], "empty": ["W 3.28 -1.89 -0.03", "W 1.55 0.89 -0.09", "Se 3.20 0.01 1.63", "Se 3.30 0.01 -1.69", "W -1.55 0.89 -0.09", "O 0.00 0.00 0.94", "Se 0.00 0.00 -1.90", "W -3.29 3.79 0.00", "Se -1.61 2.77 1.63", "Se -1.66 2.85 -1.69", "W 0.00 3.79 -0.03", "Se 1.61 2.77 1.63", "Se 1.66 2.85 -1.69", "Se 0.00 5.67 1.67", "W 3.29 3.79 0.00", "W -3.28 -1.89 -0.03", "Se -1.59 -2.78 1.63", "Se -1.64 -2.86 -1.69", "W 0.00 -1.79 -0.09", "Se 1.59 -2.78 1.63", "Se 1.64 -2.86 -1.69", "W -4.93 0.96 0.00", "Se -3.20 0.01 1.63", "Se -3.30 0.01 -1.69"], "landing_from_above": ["Al -0.46 0.27 2.77", "W 3.28 -1.89 -0.03", "W 1.60 0.93 -0.09", "Se 3.22 0.00 1.63", "Se 3.30 0.01 -1.69", "W -1.59 0.92 -0.09", "O 0.00 0.00 1.00", "Se 0.00 0.00 -1.84", "W -3.31 3.79 0.00", "Se -1.61 2.80 1.65", "Se -1.66 2.86 -1.69", "W 0.01 3.78 -0.02", "Se 1.62 2.79 1.65", "Se 1.66 2.85 -1.69", "Se 0.00 5.68 1.66", "W 3.29 3.79 0.00", "W -3.27 -1.90 -0.02", "Se -1.60 -2.80 1.65", "Se -1.64 -2.87 -1.69", "W 0.00 -1.84 -0.09", "Se 1.61 -2.79 1.63", "Se 1.64 -2.87 -1.69", "W -4.93 0.97 0.00", "Se -3.23 -0.01 1.65", "Se -3.31 0.01 -1.69"], "landing_from_below": ["Al -1.79 1.03 -3.61", "W 3.28 -1.89 -0.03", "W 1.57 0.91 -0.11", "Se 3.20 0.01 1.62", "Se 3.32 0.02 -1.69", "W -1.53 0.88 -0.15", "O 0.00 0.00 0.88", "Se 0.07 -0.04 -1.96", "W -3.34 3.81 -0.01", "Se -1.62 2.75 1.57", "Se -1.67 2.90 -1.70", "W 0.04 3.78 -0.04", "Se 1.61 2.76 1.62", "Se 1.69 2.86 -1.71", "Se 0.00 5.66 1.67", "W 3.30 3.79 0.01", "W -3.26 -1.92 -0.04", "Se -1.58 -2.78 1.62", "Se -1.63 -2.89 -1.71", "W 0.00 -1.81 -0.11", "Se 1.58 -2.77 1.62", "Se 1.65 -2.88 -1.69", "W -4.96 0.99 -0.01", "Se -3.19 0.02 1.57", "Se -3.35 -0.01 -1.70"], "top_of_the_path": ["Al -0.95 1.68 -1.01", "W 3.37 -1.92 -0.02", "W 1.71 0.89 -0.16", "Se 3.26 0.02 1.62", "Se 3.42 -0.03 -1.73", "W -1.61 -0.43 0.03", "O 0.25 -0.13 0.93", "Se 0.21 -0.20 -2.01", "W -3.36 3.91 -0.17", "Se -1.65 2.63 1.16", "Se -1.75 3.37 -2.22", "W 0.06 3.94 -0.23", "Se 1.56 2.80 1.50", "Se 1.77 2.87 -1.82", "Se -0.03 5.67 1.60", "W 3.29 3.81 -0.04", "W -3.65 -2.01 0.10", "Se -1.57 -2.67 1.66", "Se -1.67 -2.70 -1.52", "W 0.38 -1.97 -0.06", "Se 1.78 -2.84 1.76", "Se 1.83 -2.99 -1.76", "W -5.07 0.99 0.03", "Se -3.42 -0.03 1.75", "Se -3.44 -0.03 -1.61"]}, "run_times": ["relaxation with r²SCAN+rVV10 in our DFT code (3 atoms): 8 s on 8 vCPUs (AMD EPYC).", "starting structures, relaxed by the learned potential PET-MAD-S 1.6 (81 atoms): 41 s on 4 vCPUs (AMD EPYC).", "r²SCAN+rVV10 relaxations in our DFT code, with searches for lower electronic states, 22 runs (81 to 82 atoms): 166 to 985 s each on 16 vCPUs (AMD EPYC).", "a search for resting places and paths, by the learned potential PET-MAD-S 1.6 (82 atoms): 1,272 s on 8 vCPUs (AMD EPYC).", "r²SCAN+rVV10 climbing elastic band in our DFT code, with a search for lower electronic states at its top, 12 runs (82 atoms): 1,245 to 3,648 s each on 16 vCPUs (AMD EPYC, Intel Xeon).", "single points in our DFT code, with searches for lower electronic states, by r²SCAN+rVV10, rev-vdW-DF2, RPBE, 5 runs (1 to 82 atoms): 330 to 2,094 s each on 16 vCPUs (AMD EPYC).", "HSE06+rVV10 single point in our DFT code, started from r²SCAN+rVV10's, with searches for lower electronic states, 5 runs (1 to 82 atoms): 39 to 72 s each on one H200.", "single points in our DFT code, with searches for lower electronic states, by r²SCAN+rVV10 (81 atoms): 522 s on 16 vCPUs (AMD EPYC).", "r²SCAN+rVV10 relaxation of the solid metal in our DFT code (1 atoms): 16 s on 8 vCPUs (AMD EPYC)."]}